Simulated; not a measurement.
{"formula": "Sn6Se5S", "space_group": "C2/m", "property": "plasma frequency and Fermi velocity", "method": {"name": "r²SCAN+rVV10", "program": "The DFT code and BoltzTraP2 26.3.1", "known_error": "In our tests on 28 metals, its plasma frequencies missed the measured ones by 13% in the median and were mostly too high, most of all in the magnets Fe and FeSn, at 1.7 and 2.6 times the measured."}, "notes": ["The remaining notes are on the crystal's structure and ground state.", "The ground state's two gaps alone don't show whether spin–orbit coupling has inverted the bands."], "caution": "Some of these results are doubtful; see the notes after them.", "values": {"plasma_frequency_eV": null, "rms_fermi_velocity_1e5_m_per_s": null, "resistivity_times_mean_free_path_1e-16_ohm_m2": null}, "structure": {"cell": {"a": 7.289, "b": 12.637, "c": 7.292, "beta": 109.5}, "sites": [["Sn", "4i", 0.2554, 0, 0.7449], ["Sn", "8j", 0.246, 0.3364, 0.7475], ["Se", "2a", 0, 0, 0], ["Se", "4g", 0, 0.33, 0], ["Se", "4h", 0, 0.1654, 0.5], ["S", "2d", 0, 0.5, 0.5]], "relaxed_in": "r²SCAN+rVV10", "starting_structure": "a calculated one from the Alexandria database"}, "ground_state": {"method": "r²SCAN+rVV10", "program": "dft", "energy_above_hull_meV_per_atom": 54, "magnetic_order": "none"}, "notes_on_the_results": {"notes": ["The sums over the Fermi surface are at 300 K, without spin–orbit coupling. The plasma frequency is Drude's, unscreened. All electrons are taken to have one mean free path λ, which isn't calculated. Correlations that make electrons heavier are left out. The figures below failed a check, so they are only a guide, and aren't given as values.", "The plasma frequency is 0.48 eV at 10° from a and 0.47 across that direction, with a root mean square of 0.48. The root-mean-square velocity is 4.94 × 10⁵ m/s. On their own k-mesh, these sums have 0.009 states per eV and atom at the Fermi level.", "The resistivity times λ is 1100 × 10⁻¹⁶ Ω m² at 4° from a and 1200 across that direction, with a harmonic mean of 1200. A product of over 999 isn't given as a value, since it is only rough, and the k-mesh's noise can make it far too low.", "With under 0.02 states per eV and atom at the Fermi level the sums are unsure, since the k-meshes may miss or misjudge such small pockets of carriers. The valence and conduction bands overlap by next to nothing, if at all, so the number of carriers depends strongly on the temperature.", "These figures aren't settled: between the two densest k-meshes that were used, the lowest, the middle and the highest plasma frequency differ by 0.06, 0.07 and 0.07 eV, and their root mean square by 14%.", "These figures fail our check of the slopes at some points, where the interpolated ones are about 16% too shallow.", "The remaining notes are on the crystal's structure and ground state.", "The ground state's bands, in r²SCAN+rVV10, touch or overlap only slightly, and that functional can close a real gap."]}, "run_times": {"this_property": ["r²SCAN+rVV10 single point with band energies, 19 runs (12 atoms, 80 k-points): from 14 s (bands at 88 k-points) to 2.4 min (bands at 1,716 k-points) on 16 vCPUs (AMD EPYC), summing to 20 min.", "BoltzTraP2, band interpolation and Boltzmann transport, 4 runs (12 atoms): from 4 s (3 bands, 88 irreducible k-points) to 12 s (4 bands, 1,550 irreducible k-points) on 4 vCPUs (AMD EPYC), summing to 26 s.", "BoltzTraP2, band interpolation and Boltzmann transport, 2 runs (12 atoms, 5 bands): 53 s (4,319 irreducible k-points) and 5.8 min (12,014 irreducible k-points) on 32 vCPUs (AMD EPYC).", "Together these used 8.8 vCPU-hours."]}}